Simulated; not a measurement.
{"formula": "RbLiB2Cl8", "space_group": "R-3", "property": "relaxed structure and formation energy", "method": {"name": "r²SCAN", "program": "dft", "known_error": "On oxides and halides in our tests, it missed measured formation enthalpies by 0.07 eV per atom and volumes by 1% on average. Its competing phases and elements may have used any of our builds. Put on one zero, their energies agreed within 0.13 meV per atom in nine of ten, but about one magnetic run in fifty ended in another state."}, "notes": ["The hull is built from a list of measured and predicted phases of these elements, in the same method. Most of those were relaxed by a learned potential and then loosely by DFT, which in a few left the potential's cell as it was.", "A label such as Cl1 counts that element's sites, in the structure's order.", "The formation energy is relative to bcc Rb, bcc Li, α-rhombohedral B and Cl₂ molecules.", "Our list of phases has no other structure of this formula, so none was compared.", "The gap of a halide in r²SCAN is typically 25 to 35% too narrow, by our tests."], "structure": {"cell": {"a": 6.008, "c": 26.659}, "sites": [["Rb", "3a", 0, 0, 0], ["Li", "3b", 0, 0, 0.5], ["B", "6c", 0, 0, 0.2478], ["Cl", "6c", 0, 0, 0.3174], ["Cl", "18f", 0.0004, 0.2944, 0.2255]], "relaxed_in": "r²SCAN", "before_relaxation": {"source": "a calculated one from the Alexandria database", "space_group": "R-3", "cell": {"a": 6.081, "c": 28.037}, "sites": [["Rb", "3a", 0, 0, 0], ["Li", "3b", 0, 0, 0.5], ["B", "6c", 0, 0, 0.2451], ["Cl", "6c", 0, 0, 0.3117], ["Cl", "18f", 0.0029, 0.2927, 0.2242]]}}, "values": {"formation_energy_eV_per_atom": -1.477, "energy_above_hull_meV_per_atom": 22, "cohesive_energy_eV_per_atom": 3.57, "band_gap_eV": 6.77, "gap_is_direct": true, "least_direct_gap_eV": 6.77, "density_g_per_cm3": 2.38, "volume_Å3_per_atom": 23.15, "magnetic_order": "none", "dimensions_of_bonding": 3, "is_polar": false, "nearest_neighbours_Å": {"B–Cl": 1.86, "Li–Cl": 2.64, "Rb–Cl": 3.49}, "neighbours": {"Rb": "12 Cl (6 at 3.49 and 6 at 3.58 Å) [RbCl₁₂ cuboctahedron]", "Li": "6 Cl at 2.64 Å [LiCl₆ octahedron]", "B": "4 Cl at 1.86 Å", "Cl1": "1 B at 1.86 Å and 3 Rb at 3.49 Å", "Cl2": "1 B at 1.86 Å, 1 Li at 2.64 Å and 1 Rb at 3.58 Å"}, "lowest_mixture_of_other_formulas": [{"formula": "RbBCl4", "space_group": "Pnma", "share_of_atoms": 0.5, "formation_energy_eV_per_atom": -1.559, "structure_is_from": "OQMD"}, {"formula": "BCl3", "space_group": "P6_3/m", "share_of_atoms": 0.333, "formation_energy_eV_per_atom": -1.123, "structure_is_from": "the Materials Project"}, {"formula": "LiCl", "space_group": "Fm-3m", "share_of_atoms": 0.167, "formation_energy_eV_per_atom": -2.071, "structure_is_from": "the Materials Project"}], "energy_above_that_mixture_meV_per_atom": 22}, "notes_on_the_results": {"notes": ["DFT reaches this structure both by itself and after a learned potential has taken the relaxation's first steps. No distortion of lower symmetry was looked for, except any that an order of spins or orbitals brings, so the crystal may be unstable against one.", "Through its 6 Cl, Li shares corners with 6 B. Through its 4 Cl, B shares corners with 3 Li. That count leaves out Rb.", "No moments survive from a start with parallel spins.", "The band gap is direct, at a point near k = (0.67, −0.38, 0.58). The conduction bands are as low at a point near k = (0.31, 0.29, 0.99), to within 0.01 eV. Here k is in the reciprocal axes of the conventional cell."]}, "run_times": {"relaxation_and_ground_state": ["The learned potential PET-MAD, first guess at the structure, which DFT may not use (12 atoms): 13 s on 4 vCPUs (AMD EPYC).", "r²SCAN single point, 3 runs (12 atoms): from 7 s (32 k-points, spin-polarised) to 16 s (196 k-points) on 4 vCPUs (Intel Xeon), summing to 30 s.", "r²SCAN relaxation, 2 runs (12 atoms): 12 s (25 k-points, 6 steps) and 18 s (32 k-points, 5 steps) on 4 vCPUs (Intel Xeon).", "r²SCAN single point with band energies, 3 runs (12 atoms, 32 k-points): from 7 s (bands at 30 k-points) to 16 s (bands at 21 k-points) on 4 vCPUs (Intel Xeon), summing to 31 s.", "Together these used 6.9 vCPU-minutes."]}}